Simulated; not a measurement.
{"step": "MoF6* → MoF5* + F*", "covered_by": "H*, 12 in the cell, or 10.8 a nm²", "face": "Mo(321)", "about": "Part of a network of reactions for the thermal atomic layer deposition of Mo on itself. The slab was cut from the crystal at rev-vdW-DF2's lattice (a = 3.149 Å), and is 8.2 Å thick, with its lowest 45% of atoms held. It has narrow (110) terraces, between close-packed steps. In rev-vdW-DF2's tests of this slab with Cl, CO and an adatom, a finer k-mesh than the energies' moved an energy of adsorption by up to 0.02 eV (0.9%), a wider cell (where the site was the same) by 0.010 eV (0.5%), and more held layers by 0.007 eV (0.4%), where the percentages are of those energies' mean size.", "method": "Plane-wave PAW DFT in our DFT code. rev-vdW-DF2 made the structures and vibrations, from starts that learned potentials proposed, and r²SCAN+rVV10, optB88-vdW and RPBE are single points on those structures. optB88-vdW is close kin to rev-vdW-DF2, so their agreement shows little. RPBE has no dispersion, so it binds large fragments too weakly, to the slab and to each other. A star marks what is adsorbed. Energies are electronic, with no zero-point energy unless they say so. PET-MAD ran with D3 dispersion. The slab is Mo66, with its lowest 30 atoms held, in a cell of 1.11 nm² by 25 Å, with a dipole correction. Its k-mesh is 2×2 shifted for structures and 3×3 for energies, which are extrapolated from a Gaussian smearing of 0.2 eV. Each energy had a search for lower electronic states. rev-vdW-DF2's also tested for a magnet, and the other methods have spin only where it found one. In a bond or a structure the slab's atoms are marked (s) and the layer's (l), and z is from the slab's highest atom under the layer alone. Atoms count as bonded within 1.22 times the sum of their covalent radii plus 0.1 Å, and hollows of different stacking aren't told apart. Wavenumbers are with the slab held still, so by the reduced mass the stretch of a bond to one of its atoms is too low, by up to about half where that atom is much the lighter. The layer is held still too, so the stretch of a heavy atom's bond to one of its light atoms can be several times too low. The layer's copies are spectators, and whatever the equation names is added to them. Every structure has that same count, which stay whole on the slab but are arranged anew, and its energy is taken against the layer alone, as its own search arranged it, which needn't be the lowest way. What is added can squeeze the spectators into the rest of a small cell, which can cost more than on a wide face at this coverage. Only a metal atom that is added, bare or in a complex, may bond to spectators, and not if one of its ligands is their like. Any other bond to one counts as another species, and so as another step. Whether such a layer would form, or last at a process's temperature, isn't tested here. Each reactant and product is at its lowest found, in a cell of its own with the whole layer. But MoF6* was sought by landing the free molecule, so a lower form may lie behind a barrier. A path may pass through such a form, and the values still count from the given one.", "the_layer_alone_in_rev-vdW-DF2": {"copies_by_their_bonds": {"H to 3 Mo": 6, "H to 2 Mo": 6}}, "search": "The learned potential PET-MAD began 18 scans and 40 guesses with the bonds half made, tried tops in 64 further arrangements of the spectators, and refined the lowest. DFT tried 3 of its lowest paths, and a lower one may exist. Moves between sites, of the spectators too, are taken to be faster than the step.", "known_errors": ["Against 15 barriers of small molecules on Ru, Rh, Ir and NiAl, derived from measurements (three are those of functionals that match molecular beams, one of them RPBE), the mean absolute error was 0.41 eV (46% of the mean size) in rev-vdW-DF2, 0.50 (55%) in r²SCAN+rVV10, 0.35 (39%) in optB88-vdW and 0.16 (18%) in RPBE. On average rev-vdW-DF2 put the 7 from the gas 0.56 eV (77%) too low, the 5 splittings on the surface 0.29 eV (31%) too low and the 3 recombinations 0.28 eV (22%) too high. In rev-vdW-DF2, 29 differences between them of over 0.2 eV (0.87 on average) were 58% off, and 86% had the right sign. So rev-vdW-DF2 missed our pass mark (0.2 eV and 25%, with differences under 50% off and 85% right in sign). RPBE met it. Trends between faces are barely tested. No measured case had a halogen, a precursor or a large ligand, or was on Mo or a silicide.", "In all 26 whole reactions that were checked against tabulated enthalpies (of metal halides, carbonyls and RuO₄), all four methods put the way from the gaseous precursor to the film too far uphill, by a mean 1.6 to 1.9 eV a molecule (47% to 57% of the mean size). Their spread doesn't show this error, and how it's shared among the steps is unknown.", "That check is of clean faces. Among spectators only two values were checked, water's binding among O on Ru and CO's barrier to burning among O on Rh (with 0.44 of a layer, against the measured 0.5), and the mean absolute error was 0.18 eV (20% of the mean size) in rev-vdW-DF2, 0.33 (37%) in r²SCAN+rVV10, 0.18 (21%) in optB88-vdW and 0.27 (30%) in RPBE. These are too few for a pass.", "A lower arrangement may exist. A fragment that is no step's reactant has seldom had such a start.", "Of 161 random states and tops on covered faces, a search twice as long from another seed found one lower by over 0.1 eV for 29 (18%), by 1.12 eV at most, and only a higher one for 25. It found one for 1 of the 2 that had none.", "In 14 random cases with no spin in the narrower cells, VASP's r²SCAN+rVV10 gave the saddles' heights over their two ends within 0.008 eV of this program's on average (1.0% of their mean size), and 0.04 eV at worst."], "outcome": "The top is a saddle that was converged on DFT's forces, with a negative curvature along its mode. DFT relaxations from its two sides gave the structures before and after it. Those could stop at 0.05 eV/Å, so either may be a shelf and no true minimum.", "top_above_the_reactants_eV": {"covered": {"rev-vdW-DF2": 0.01, "r²SCAN+rVV10": 0.01, "optB88-vdW": 0.01, "RPBE": 0.0, "range": "0.01 eV, of values near zero (0.00 eV without RPBE)"}}, "top_above_the_free_molecule_eV": {"covered": {"rev-vdW-DF2": -2.52, "r²SCAN+rVV10": -3.15, "optB88-vdW": -2.51, "RPBE": -1.02, "range": "2.13 eV, 93% of their mean size (0.64 eV without RPBE)", "signs": "agree"}}, "entrance": "PET-MAD pressed the molecule through the layer onto the slab and lifted it off in several ways, and DFT relaxed only the highest point of the lowest one or two, with the height of its centre held and springs that keep its bonds from stretching far, which can raise it. A point whose layer then moved by over 0.8 Å is passed over, so the easiest way in may be lower. It lay 3.2 Å from the slab, and at -0.52 eV against the free molecule in rev-vdW-DF2. So no clear barrier over the gas was seen, but the potential may hide one further in.", "rates": {"about": "By transition-state theory, at kT/h over the highest in free energy of the top and the two sides, with no tunnelling, diffusion or count of equivalent paths. Where two fragments meet, a constant is per site, and is to be multiplied by both coverages. The adsorbate's atoms vibrate harmonically on a rigid slab, with imaginary modes and those under 50 cm⁻¹ raised to that, which understates the entropy of what is loosely bound. They leave out the layer's own vibrations and the entropy of its arrangements. The products apart have no energy here, so no rise to them is counted.", "°C": [200, 300, 400], "forward": {"rev-vdW-DF2_zero_point_change_to_the_top_eV": -0.01, "rev-vdW-DF2_prefactor_over_the_top_at_300_°C_per_s": "2.7e+12", "log10_rate_constant_per_s": {"rev-vdW-DF2": [12.4, 12.4, 12.4], "r²SCAN+rVV10": [12.4, 12.4, 12.4], "optB88-vdW": [12.4, 12.4, 12.5], "RPBE": [12.5, 12.5, 12.5], "range": [0.1, 0.1, 0.1], "range_without_RPBE": [0.0, 0.0, 0.1]}}, "from_the_gas": {"about": "Of an ideal gas that is trapped at every collision, and then either leaves or takes this step, on 15 sites a nm². It assumes a free way to where the path begins, which may be a ready hole in the layer, so the real chance may be orders of magnitude lower.", "collisions_per_site_and_s_at_10_Pa": [5600.0, 5100.0, 4700.0], "log10_chance_per_collision_if_the_way_in_is_free": {"rev-vdW-DF2": [0.0, 0.0, 0.0], "r²SCAN+rVV10": [0.0, 0.0, 0.0], "optB88-vdW": [0.0, 0.0, 0.0], "RPBE": [0.0, 0.0, 0.0], "range": [0.0, 0.0, 0.0], "range_without_RPBE": [0.0, 0.0, 0.0]}}}, "in_rev-vdW-DF2": {"apart": {"MoF6*": "Mo to 3 Mo; F to 2 Mo (×3)"}, "along_the_path": {"before": {"eV_against_the_top_on_the_structures_mesh": 0.0, "parting_Mo1–F5_Å": 2.35, "bonded": "Mo to 3 Mo; F to 2 Mo (×3)"}, "top": {"eV_against_the_top_on_the_structures_mesh": 0.0, "parting_Mo1–F5_Å": 2.55, "bonded": "Mo to 3 Mo; F to 2 Mo (×3)"}, "after": {"eV_against_the_top_on_the_structures_mesh": -0.7, "parting_Mo1–F5_Å": 3.3, "bonded": "Mo to 4 Mo; F to 1 Mo (×3); F to 2 Mo (×2)"}}, "at_the_top": {"bonds_to_the_slab_Å": {"Mo1–Mo(s)": [2.54, 3.22, 3.33], "F5–Mo(s)": [2.08, 2.19], "F6–Mo(s)": [2.2, 2.25], "F7–Mo(s)": [2.13, 2.19]}, "own_bonds_Å": {"Mo1–F2": 1.87, "Mo1–F3": 1.85, "Mo1–F4": 1.87, "Mo1–F5": 2.55, "Mo1–F6": 2.16, "Mo1–F7": 2.32}, "bader_charge_e": -1.77, "bader_charges_e": {"Mo1": 2.03, "F2": -0.58, "F3": -0.55, "F4": -0.59, "F5": -0.68, "F6": -0.71, "F7": -0.69}, "work_function_eV": {"the_layer_alone": 5.1, "with_it": 5.65}, "wavenumbers_cm-1": "47i 55 65 101 116 134 150 167 185 216 226 270 280 289 340 365 399 420 607 647 663", "to_the_nearest_spectators_Å": ["F6–H(l) 2.41", "F7–H(l) 2.72", "F6–H(l) 2.86"], "structure_Å": "Mo1 0.00 0.00 2.09; F2 0.29 -1.78 2.56; F3 0.88 0.65 3.58; F4 -1.68 0.67 2.56; F5 2.50 0.08 1.61; F6 -1.35 -1.09 0.80; F7 0.46 2.23 1.62; Mo(s) -1.70 0.44 -0.74; Mo(s) 0.22 -1.47 -0.77; Mo(s) 1.22 0.90 0.05; Mo(s) 3.17 -0.98 -0.06; Mo(s) -0.85 2.79 0.03; H(l) -2.96 -2.81 0.30; H(l) -1.72 3.82 1.33; H(l) -3.54 0.53 -0.06"}}, "notes": ["On the clean face's lowest proposed path DFT found no saddle, as it only falls towards the products, so there is no top to compare.", "Past the top further bonds part, to give MoF4* + 2 F*, so the path doesn't end at the equation's products."], "doubts": ["Some of these results are doubtful; see the notes after them."], "notes_on_the_results": {"doubts": ["In rev-vdW-DF2 1 of 5 starts of MoF6* didn't stay as they were. The lowest of those became MoF4* + 2 F*, 0.99 eV below the given state, which may be short-lived.", "In MoF6* one Mo–F bond is 2.37 Å, against another's 1.85, so that ligand has nearly left."]}, "run_times": ["a search for a fragment's layers with the learned potential PET-MAD (92 atoms): 1,230 s on 16 vCPUs (AMD EPYC).", "anneals by molecular dynamics, and relaxations with a learned potential, and not DFT (78 atoms): 112 s on one shared H100.", "relaxations with a learned potential, and not DFT (78 atoms): 1 s on one shared H100.", "rev-vdW-DF2 relaxation of a slab in our DFT code, 4 runs (78 atoms): 66 to 80 s each on 16 vCPUs (AMD EPYC).", "rev-vdW-DF2 single point on a slab in our DFT code, with a search for lower electronic states, 4 runs (78 to 85 atoms): 27 to 875 s each on 16 vCPUs (AMD EPYC, Intel Xeon).", "a search for a fragment's poses with the learned potential PET-MAD (73 atoms): 2,243 s on 16 vCPUs (Intel Xeon).", "a search for a step's saddles with the learned potential PET-MAD, 2 runs (73 to 85 atoms): 1,244 to 1,289 s each on 16 vCPUs (Intel Xeon).", "a search for a fragment's poses among spectators with the learned potential PET-MAD (85 atoms): 651 s on 16 vCPUs (Intel Xeon).", "rev-vdW-DF2 search for a saddle and its ends in our DFT code, with the learned potential PET-MAD choosing the steps (85 atoms): 1,584 s on 16 vCPUs (Intel Xeon).", "r²SCAN+rVV10 single point on a slab in our DFT code, with a search for lower electronic states, 2 runs (78 to 85 atoms): 158 to 315 s each on 16 vCPUs (AMD EPYC, Intel Xeon).", "optB88-vdW single point on a slab in our DFT code, with a search for lower electronic states, 2 runs (78 to 85 atoms): 53 to 162 s each on 16 vCPUs (AMD EPYC, Intel Xeon).", "RPBE single point on a slab in our DFT code, with a search for lower electronic states, 2 runs (78 to 85 atoms): 62 to 73 s each on 16 vCPUs (Intel Xeon).", "rev-vdW-DF2 force constants of an adsorbate by finite differences in our DFT code, 2 runs (85 atoms): 454 to 574 s each on 16 vCPUs (Intel Xeon)."]}